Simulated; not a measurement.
{"formula": "LiGaRh4O8", "space_group": "F-43m", "property": "Seebeck coefficient against doping and temperature", "of": {"carriers": "electrons"}, "method": {"name": "Boltzmann equation at a constant relaxation time, on HSE06's bands with spin–orbit coupling, as our own script fitted them to its levels and r²SCAN's", "program": "The DFT code and BoltzTraP2 26.3.1", "known_error": "In our only tests with gaps over 1 eV in r²SCAN, on three oxides and TiCoSb, whose gaps reach 2.2 eV, it fell short of all 14 measured coefficients, typically by a third."}, "notes": ["BoltzTraP2 interpolated the bands from 59 k-points that symmetry leaves distinct, and misses further points near the edges by about 1 meV.", "Each mass is that of one parabolic band with as many electrons and the same conductivity or Seebeck coefficient.", "While one sign of carrier conducts, the coefficient depends on how the relaxation time changes with energy, and not on its length. The second set of values has scattering in proportion to the density of states, which in doped crystals missed measurements by more, nearly always falling short, and sometimes had the wrong sign.", "The highest power factor is sought among the dopings of 10¹⁷ to 10²¹ per cm³ that give the coefficient the carriers' own sign, and leave the Fermi level within 0.5 eV of the gap.", "Doping only moves the Fermi level in the static crystal's bands, which is crude at 10²¹ per cm³. Phonon drag and polarons are left out, and whether the crystal can be so doped or so heated isn't calculated.", "The remaining notes are on the crystal's structure and ground state.", "In our tests on compounds of Rh, Ir, Pd, Pt or Au with oxygen or a halogen, the gap in r²SCAN was typically 30 to 50% narrower than HSE06's, which may itself be too wide."], "values": {"net_doping_per_cm3": [1e+18, 1e+19, 1e+20, 1e+21], "seebeck_coefficient_microvolt_per_K": {"300 K": [-513, -317, -139, -37], "600 K": [-605, -408, -217, -73], "900 K": [-660, -462, -268, -104]}, "seebeck_coefficient_with_scattering_by_density_of_states_microvolt_per_K": {"300 K": [-460, -266, -99, -12], "600 K": [-551, -354, -166, -29], "900 K": [-602, -404, -211, -51]}, "conductivity_over_relaxation_time_1e18_per_ohm_m_s": {"300 K": [0.049, 0.49, 4.8, 40], "600 K": [0.046, 0.46, 4.5, 38], "900 K": [0.043, 0.43, 4.2, 36]}, "fermi_level_above_the_conduction_band_bottom_eV": {"300 K": [-0.09, -0.03, 0.06, 0.28], "600 K": [-0.23, -0.11, 0.02, 0.26], "900 K": [-0.4, -0.22, -0.03, 0.24]}, "conductivity_mass_in_electron_masses": {"300 K": [0.58, 0.58, 0.59, 0.71], "600 K": [0.61, 0.61, 0.62, 0.74], "900 K": [0.66, 0.66, 0.67, 0.79]}, "seebeck_mass_in_electron_masses": {"300 K": [1.2, 1.2, 1.2, 1.2], "600 K": [1.2, 1.2, 1.2, 1.3], "900 K": [1.2, 1.2, 1.2, 1.3]}, "highest_power_factor_over_relaxation_time_1e10_W_per_m_K2_s": {"300 K": 9.2, "600 K": 25, "900 K": 42}, "doping_at_that_power_factor_per_cm3": {"300 K": 1e+20, "600 K": 3e+20, "900 K": 5e+20}, "seebeck_coefficient_at_that_power_factor_microvolt_per_K": {"300 K": -134, "600 K": -140, "900 K": -147}, "gap_of_these_bands_eV": 2.67}, "structure": {"cell": {"a": 8.472}, "sites": [["Li", "4a", 0, 0, 0], ["Ga", "4c", 0.25, 0.25, 0.25], ["Rh", "16e", 0.6269, 0.6269, 0.6269], ["O", "16e", 0.3792, 0.3792, 0.3792], ["O", "16e", 0.8637, 0.8637, 0.8637]], "relaxed_in": "r²SCAN", "starting_structure": "a calculated one from the Materials Cloud three-dimensional crystals database, as copied in the data set Massive Atomic Diversity"}, "ground_state": {"method": "r²SCAN", "program": "dft", "energy_above_hull_meV_per_atom": 11, "magnetic_order": "none"}, "notes_on_the_results": {"notes": ["The bands are r²SCAN's, corrected by a fit to HSE06's own levels at 34 k-points. Near the edges the fit misses a point that is left out of it by about 6 meV, on average.", "The bands have a gap of 2.67 eV, against a gap of 1.20 eV in r²SCAN with spin–orbit coupling.", "Within 0.3 eV of their bottom, the conduction bands have minima at X (3 valleys). Valleys with a barrier of under 15 meV between them count as one."]}, "run_times": {"this_property": ["r²SCAN+SOC single point with band energies, 3 runs (14 atoms, 4×4×4 k-mesh): from 10 s (bands at 20 k-points) to 33 s (bands at 43 k-points) on 16 vCPUs (Intel Xeon), summing to 56 s.", "r²SCAN+SOC single point with band energies (14 atoms, 4×4×4 k-mesh, bands at 4 k-points): 22 s on 4 vCPUs (Intel Xeon).", "Gaussian-process model of a hybrid's correction to the bands, 3 runs: 1 to 2 s each on 4 vCPUs, summing to 4 s.", "HSE06+SOC single point with band energies, 2 runs (14 atoms, 3×3×3 k-mesh, light settings): 3.0 min (bands at 12 k-points) and 3.8 min (bands at 18 k-points) on 16 vCPUs (Intel Xeon).", "BoltzTraP2, band interpolation and Boltzmann transport (14 atoms, 28 bands, 59 irreducible k-points): 9 s on 4 vCPUs (AMD EPYC).", "BoltzTraP2, band interpolation and search for valleys (14 atoms, 28 bands, 59 irreducible k-points): 4 s on 4 vCPUs (AMD EPYC).", "Together these used 2.1 vCPU-hours."]}}